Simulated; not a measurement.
{"formula": "VNi6Pd", "space_group": "P4/mmm", "property": "plasma frequency and Fermi velocity", "method": {"name": "r²SCAN", "program": "The DFT code and BoltzTraP2 26.3.1", "known_error": "In our tests on 28 metals, its plasma frequencies missed the measured ones by 13% in the median and were mostly too high, most of all in the magnets Fe and FeSn, at 1.7 and 2.6 times the measured."}, "notes": ["BoltzTraP2 interpolated the bands from 1355 irreducible k-points. The sums over the Fermi surface are at 300 K, without spin–orbit coupling. The plasma frequency is Drude's, unscreened. All electrons are taken to have one mean free path λ, which isn't calculated. Correlations that make electrons heavier are left out.", "These are the figures of the magnetic order that is given, and can change much with that order."], "caution": "The crystal's structure or ground state is in some doubt; see the notes after the results.", "values": {"plasma_frequency_eV": 3.96, "rms_fermi_velocity_1e5_m_per_s": 2.36, "resistivity_times_mean_free_path_1e-16_ohm_m2": 9.34, "lowest_plasma_frequency_eV": 3.8, "highest_plasma_frequency_eV": 4.03, "resistivity_times_mean_free_path_along_best_axis_1e-16_ohm_m2": 8.91, "resistivity_times_mean_free_path_along_worst_axis_1e-16_ohm_m2": 9.58, "spin_polarisation_of_current_percent": 10}, "structure": {"cell": {"a": 5.084, "c": 3.485}, "sites": [["V", "1a", 0, 0, 0], ["Ni", "2f", 0, 0.5, 0], ["Ni", "4k", 0.241, 0.241, 0.5], ["Pd", "1c", 0.5, 0.5, 0]], "relaxed_in": "r²SCAN", "starting_structure": "a calculated one from the Alexandria database"}, "ground_state": {"method": "r²SCAN", "program": "dft", "energy_above_hull_meV_per_atom": 60, "magnetic_order": "ferrimagnetic", "kind_of_order_is_decided_in_this_method": false}, "notes_on_the_results": {"notes": ["The plasma frequency is 4.03 eV in the ab plane and 3.80 along c, with a root mean square of 3.96.", "The resistivity times λ is 9.58 × 10⁻¹⁶ Ω m² in the ab plane and 8.91 along c, with a harmonic mean of 9.34.", "The mean plasma frequency is 2.94 eV for the majority spin and 2.65 eV for the minority spin, which add in squares. In these sums the two spins have 0.25 and 0.96 states per eV and atom, with root-mean-square velocities of 3.86 and 1.78 × 10⁵ m/s. With one relaxation time, the current's spin polarisation is 10%, in favour of the majority spin.", "The remaining notes are on the crystal's structure and ground state.", "The magnetic order is undecided, since the lowest states are too close to rank with confidence. DFT often gives a metal weak moments that the real one lacks, so this one's may not be real."]}, "run_times": {"this_property": ["r²SCAN single point with band energies, 10 runs (8 atoms, 1,008 k-points, spin-polarised): from 9 s (bands at 90 k-points) to 25 s (bands at 452 k-points) on 16 vCPUs (AMD EPYC), summing to 3.4 min.", "BoltzTraP2, band interpolation and Boltzmann transport, 4 runs (8 atoms, 18 bands): from 8 s (90 irreducible k-points) to 22 s (1,355 irreducible k-points) on 4 vCPUs (AMD EPYC), summing to 50 s.", "Together these used 57 vCPU-minutes."]}}